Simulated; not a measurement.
{"series": "The ions of TiClₙ(NH2), in the gas", "what_changes": "the number of Cl ligands, n", "about": "These values are gathered from the members' own records, and the series may have further members that aren't given here. A pair of members is compared in the methods that have both. The methods disagree on it if two put it in opposite orders, each by more than any stated margin, and it's otherwise too close to tell if one is within that margin. Signs are counted likewise. A percentage is null where the mean size is within the margin. Agreement between methods doesn't show that they're right.", "quantities": [{"quantity": "the vertical ionisation energy, in eV", "methods_and_checks": ["Single points in PySCF, in a triple-zeta basis with diffuse functions (quadruple zeta for CCSD(T)), on ωB97X-D3(BJ) structures, with a shared spin–orbit shift and, unless the value is vertical, zero-point energy. A member may never have been made. The check that follows covers only the members that are marked as within it. On 24 measured vertical ionisation energies of transition metals' compounds (d⁰ and d¹⁰ halides and oxides, metallocenes and two carbonyls), ωB97M-V is off by a mean of 0.22 eV (2.3%), which passes the limit of 5% that was set beforehand, as do its trends."], "members": [{"member": "Ti(NH2)", "ωB97M-V": 6.18, "PBE0-D3(BJ)": 6.33, "r²SCAN-D4": 6.42, "B2GP-PLYP-D3(BJ)": 6.23, "CCSD(T)": 6.3}, {"member": "TiCl(NH2)", "ωB97M-V": 7.39, "PBE0-D3(BJ)": 7.38, "r²SCAN-D4": 7.33, "B2GP-PLYP-D3(BJ)": 7.36, "CCSD(T)": 7.39}, {"member": "TiCl2(NH2)", "note": "CCSD(T) is unsure, since its triples move it by 0.71 eV for this value.", "ωB97M-V": 8.49, "PBE0-D3(BJ)": 8.32, "r²SCAN-D4": 8.0, "B2GP-PLYP-D3(BJ)": 8.06, "CCSD(T)": 8.17}, {"member": "TiCl3(NH2)", "ωB97M-V": 10.54, "PBE0-D3(BJ)": 10.27, "r²SCAN-D4": 10.07, "B2GP-PLYP-D3(BJ)": 10.44, "CCSD(T)": 10.52}], "agreement": {"margin": 0.05, "all methods": {"on_each_member's_sign": {"agree": 4, "disagree": 0}, "on_each_pair's_order": {"agree": 6, "disagree": 0}}, "PBE0-D3(BJ) against ωB97M-V": {"on_each_member's_sign": {"agree": 4, "disagree": 0}, "on_each_pair's_order": {"agree": 6, "disagree": 0}, "mean_difference": -0.075, "mean_absolute_difference_as_percent_of_the_mean_size": 1.8, "mean_absolute_difference_in_changes_between_members_as_percent_of_their_mean_size": 10.0}, "r²SCAN-D4 against ωB97M-V": {"on_each_member's_sign": {"agree": 4, "disagree": 0}, "on_each_pair's_order": {"agree": 6, "disagree": 0}, "mean_difference": -0.195, "mean_absolute_difference_as_percent_of_the_mean_size": 3.9, "mean_absolute_difference_in_changes_between_members_as_percent_of_their_mean_size": 18.3}, "B2GP-PLYP-D3(BJ) against ωB97M-V": {"on_each_member's_sign": {"agree": 4, "disagree": 0}, "on_each_pair's_order": {"agree": 6, "disagree": 0}, "mean_difference": -0.127, "mean_absolute_difference_as_percent_of_the_mean_size": 1.9, "mean_absolute_difference_in_changes_between_members_as_percent_of_their_mean_size": 10.6}, "CCSD(T) against ωB97M-V": {"on_each_member's_sign": {"agree": 4, "disagree": 0}, "on_each_pair's_order": {"agree": 6, "disagree": 0}, "mean_difference": -0.055, "mean_absolute_difference_as_percent_of_the_mean_size": 1.4, "mean_absolute_difference_in_changes_between_members_as_percent_of_their_mean_size": 9.4}}}, {"quantity": "the adiabatic ionisation energy, in eV", "methods_and_checks": ["Single points in PySCF, in a triple-zeta basis with diffuse functions (quadruple zeta for CCSD(T)), on ωB97X-D3(BJ) structures, with a shared spin–orbit shift and, unless the value is vertical, zero-point energy. A member may never have been made. Each ion has the lowest form that any start reached. Other isomers weren't searched for, and may lie lower. The check that follows covers only the members that are marked as within it. On 23 measured adiabatic ionisation energies of transition metals' compounds (small oxides, carbonyls, Cp compounds and three monofluorides), ωB97M-V is off by a mean of 0.22 eV (2.9%), which passes the limit of 5% that was set beforehand, as do its trends."], "members": [{"member": "Ti(NH2)", "ωB97M-V": 6.16, "PBE0-D3(BJ)": 6.3, "r²SCAN-D4": 6.4, "B2GP-PLYP-D3(BJ)": 6.22, "CCSD(T)": 6.29}, {"member": "TiCl(NH2)", "ωB97M-V": 7.18, "PBE0-D3(BJ)": 7.15, "r²SCAN-D4": 7.11, "B2GP-PLYP-D3(BJ)": 7.15, "CCSD(T)": 7.17}, {"member": "TiCl2(NH2)", "ωB97M-V": 8.26, "PBE0-D3(BJ)": 8.1, "r²SCAN-D4": 7.83, "B2GP-PLYP-D3(BJ)": 7.91, "CCSD(T)": 8.0}, {"member": "TiCl3(NH2)", "ωB97M-V": 9.87, "PBE0-D3(BJ)": 9.73, "r²SCAN-D4": 9.63, "B2GP-PLYP-D3(BJ)": 9.76, "CCSD(T)": 9.85}], "agreement": {"margin": 0.05, "all methods": {"on_each_member's_sign": {"agree": 4, "disagree": 0}, "on_each_pair's_order": {"agree": 6, "disagree": 0}}, "PBE0-D3(BJ) against ωB97M-V": {"on_each_member's_sign": {"agree": 4, "disagree": 0}, "on_each_pair's_order": {"agree": 6, "disagree": 0}, "mean_difference": -0.0475, "mean_absolute_difference_as_percent_of_the_mean_size": 1.5, "mean_absolute_difference_in_changes_between_members_as_percent_of_their_mean_size": 8.3}, "r²SCAN-D4 against ωB97M-V": {"on_each_member's_sign": {"agree": 4, "disagree": 0}, "on_each_pair's_order": {"agree": 6, "disagree": 0}, "mean_difference": -0.125, "mean_absolute_difference_as_percent_of_the_mean_size": 3.1, "mean_absolute_difference_in_changes_between_members_as_percent_of_their_mean_size": 17.9}, "B2GP-PLYP-D3(BJ) against ωB97M-V": {"on_each_member's_sign": {"agree": 4, "disagree": 0}, "on_each_pair's_order": {"agree": 6, "disagree": 0}, "mean_difference": -0.107, "mean_absolute_difference_as_percent_of_the_mean_size": 1.7, "mean_absolute_difference_in_changes_between_members_as_percent_of_their_mean_size": 10.7}, "CCSD(T) against ωB97M-V": {"on_each_member's_sign": {"agree": 4, "disagree": 0}, "on_each_pair's_order": {"agree": 6, "disagree": 0}, "mean_difference": -0.04, "mean_absolute_difference_as_percent_of_the_mean_size": 1.3, "mean_absolute_difference_in_changes_between_members_as_percent_of_their_mean_size": 9.7}}}, {"quantity": "the adiabatic electron affinity, in eV", "methods_and_checks": ["Single points in PySCF, in a triple-zeta basis with diffuse functions (quadruple zeta for CCSD(T)), on ωB97X-D3(BJ) structures, with a shared spin–orbit shift and, unless the value is vertical, zero-point energy. A member may never have been made. Each ion has the lowest form that any start reached. Other isomers weren't searched for, and may lie lower. The check that follows covers only the members that are marked as within it. On 36 measured adiabatic electron affinities of transition metals' compounds (mostly oxides and carbonyls, with only two halides), ωB97M-V is off by a mean of 0.20 eV (9.8%), which passes the limit of 12% that was set beforehand, as do its trends."], "members": [{"member": "Ti(NH2)", "ωB97M-V": 0.73, "PBE0-D3(BJ)": 0.56, "r²SCAN-D4": 0.48, "B2GP-PLYP-D3(BJ)": 0.68, "CCSD(T)": 0.86}, {"member": "TiCl(NH2)", "note": "In the reference determinant of CCSD(T), TiCl(NH2)⁻ is a mixture of spins (⟨S²⟩ is 1.03, against 0.75 for a pure doublet), which makes CCSD(T) and B2GP-PLYP-D3(BJ) less sure.", "ωB97M-V": 0.88, "PBE0-D3(BJ)": 0.67, "r²SCAN-D4": 0.66, "B2GP-PLYP-D3(BJ)": 0.67, "CCSD(T)": 0.93}, {"member": "TiCl2(NH2)", "ωB97M-V": 1.32, "PBE0-D3(BJ)": 1.23, "r²SCAN-D4": 1.08, "B2GP-PLYP-D3(BJ)": 1.18, "CCSD(T)": 1.16}, {"member": "TiCl3(NH2)", "ωB97M-V": 2.45, "PBE0-D3(BJ)": 2.21, "r²SCAN-D4": 1.86, "B2GP-PLYP-D3(BJ)": 2.06, "CCSD(T)": 2.14}], "agreement": {"margin": 0.05, "all methods": {"on_each_member's_sign": {"agree": 4, "disagree": 0}, "on_each_pair's_order": {"agree": 5, "disagree": 0, "too_close_to_tell": 1}}, "PBE0-D3(BJ) against ωB97M-V": {"on_each_member's_sign": {"agree": 4, "disagree": 0}, "on_each_pair's_order": {"agree": 6, "disagree": 0}, "mean_difference": -0.178, "mean_absolute_difference_as_percent_of_the_mean_size": 13.2, "mean_absolute_difference_in_changes_between_members_as_percent_of_their_mean_size": 8.8}, "r²SCAN-D4 against ωB97M-V": {"on_each_member's_sign": {"agree": 4, "disagree": 0}, "on_each_pair's_order": {"agree": 6, "disagree": 0}, "mean_difference": -0.325, "mean_absolute_difference_as_percent_of_the_mean_size": 24.2, "mean_absolute_difference_in_changes_between_members_as_percent_of_their_mean_size": 20.0}, "B2GP-PLYP-D3(BJ) against ωB97M-V": {"on_each_member's_sign": {"agree": 4, "disagree": 0}, "on_each_pair's_order": {"agree": 5, "disagree": 0, "too_close_to_tell": 1}, "mean_difference": -0.198, "mean_absolute_difference_as_percent_of_the_mean_size": 14.7, "mean_absolute_difference_in_changes_between_members_as_percent_of_their_mean_size": 19.5}, "CCSD(T) against ωB97M-V": {"on_each_member's_sign": {"agree": 4, "disagree": 0}, "on_each_pair's_order": {"agree": 6, "disagree": 0}, "mean_difference": -0.0725, "mean_absolute_difference_as_percent_of_the_mean_size": 12.1, "mean_absolute_difference_in_changes_between_members_as_percent_of_their_mean_size": 27.3}}}, {"quantity": "the peak of the total cross section for ionisation by electrons, in Å²", "methods_and_checks": ["The binary-encounter-Bethe (BEB) model, on PySCF's Hartree–Fock orbitals with its threshold moved to DFT's ionisation energy, or on G₀W₀'s levels from ωB97X-D3(BJ). Both have core potentials beyond Ne. On 1 measured peak cross section of a transition metal's compound, BEB on Hartree–Fock's levels is off by 0.30 Å² (2.0%), but that is too few to judge."], "members": [{"member": "Ti(NH2)", "BEB on Hartree–Fock's levels": 7.49, "BEB on G₀W₀'s levels": 8.58}, {"member": "TiCl(NH2)", "BEB on Hartree–Fock's levels": 9.65, "BEB on G₀W₀'s levels": 10.9}, {"member": "TiCl2(NH2)", "BEB on Hartree–Fock's levels": 11.9, "BEB on G₀W₀'s levels": 13.3}, {"member": "TiCl3(NH2)", "BEB on Hartree–Fock's levels": 14.3, "BEB on G₀W₀'s levels": 16.4}], "agreement": {"BEB on G₀W₀'s levels against BEB on Hartree–Fock's levels": {"on_each_member's_sign": {"agree": 4, "disagree": 0}, "on_each_pair's_order": {"agree": 6, "disagree": 0}, "mean_difference": 1.46, "mean_absolute_difference_as_percent_of_the_mean_size": 13.5, "mean_absolute_difference_in_changes_between_members_as_percent_of_their_mean_size": 14.0}}}, {"quantity": "the mean static electronic polarisability, in Å³", "methods_and_checks": ["ωB97M-V without its VV10 term, in PySCF, with all electrons in x2c-TZVPPall and diffuse functions. The polarisability is the electronic part alone, from the dipole in small static fields. The check that follows covers only the members that are marked as within it. On 16 measured polarisabilities (of hydrides, halides, three metallocenes and OsO4), ωB97M-V is off by a mean of 0.31 Å³ (3.6%), which passes the limit of 6% that was set beforehand, as do its trends."], "members": [{"member": "Ti(NH2)", "ωB97M-V": 16.2}, {"member": "TiCl(NH2)", "ωB97M-V": 11.0}, {"member": "TiCl2(NH2)", "ωB97M-V": 10.9}, {"member": "TiCl3(NH2)", "ωB97M-V": 13.3}]}]}